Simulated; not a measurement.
{"property": "capture of carriers at a defect's level", "host": "α-quartz SiO₂", "formula": "SiO2", "space_group": "P3_221", "defect": "C on a site of Si next to P on a site of Si", "symbol": "C_Si–P_Si", "level": "(0/-1)", "method": "Every value is calculated by DFT, and not measured, in our plane-wave PAW DFT code. Each is under its method's name: the screened hybrid HSE06; DD-r²SCAN, which is r²SCAN with a share of 1/ε∞ = 0.417 of unscreened exact exchange; the middle-range hybrid HISS; or plain r²SCAN, whose gap is too narrow. The cell has 144 sites, on r²SCAN's lattice, with one mean-value k-point and smooth cutoffs centred on 510 eV (HSE06 and HISS) and 540 eV (DD-r²SCAN and r²SCAN). Each charge's start came from a search of many sites, shapes and spins in r²SCAN and HSE06, on an earlier build. HSE06 relaxed those starts. To find two states that a downhill path joins, one charge's structure is then given the other charge and relaxed. Each method relaxed both states at those spins, and followed each along the line through the minima, with closed shells kept unpolarised. Lower electronic states were searched for at both minima's structures, and not at the other points. The points take a looser SCF tolerance than the default, which moved a test's energy by under 0.2 meV. Where the carrier leaves its orbital on the defect, the difference of the two curves is extended as a straight line. Levels have Kumagai and Oba's correction (Phys. Rev. B 89, 195205), and count from that method's own band edges. The ions beyond the cell are added, as a second vibration that a point charge displaces, to the relaxation energies, Huang–Rhys factors, light, barriers and cross-sections. Cross-sections follow Alkauskas, Yan and Van de Walle (Phys. Rev. B 90, 075202), on each method's anharmonic curves. All take HSE06's electron–phonon coupling with the bands within 26 meV of the edge, uncorrected for the cell's charge, and a point charge's Sommerfeld factor at HSE06's harmonic mean mass. That analysis is by our own code. There is no spin–orbit coupling, dispersion term, vibrational entropy or narrowing of the gap by vibrations.", "lab_check": {"result": "This kind missed most of the marks that were set before it was compared with measurements. Only its levels passed. The figures are HSE06's, mostly for Si, Ge and GaN, and no gate oxide or silicon nitride was checked.", "levels": "Passed in HSE06 and DD-r²SCAN, and missed in the other two. 55 of 57 were found, and missed by 0.13 eV on average (10% of the gap), and by up to 0.67. DD-r²SCAN's missed by 0.13, HISS's by 0.18 and r²SCAN's by 0.28. Differences within a host missed by 0.14 eV, which is 90% of their mean size, though those over 0.2 eV had the right sign in 93% of pairs. The only three in oxides (Ga₂O₃ and ZnO) were all about 0.4 eV too shallow (34 to 71% of their depth). HSE06's gaps of GaN and AlN are 8% too narrow, and the other hybrids' 5 to 16% too wide. Oxides' gaps may be further off.", "relaxation_energies": "Missed. 20 were too large by 0.17 eV on average (53% of the measured mean), as an offset and not a factor, and the other hybrids' were larger still. In GaN about 0.07 eV of that comes from how the measured ones are defined. Changes within a host were good to 28%, and those over 0.1 eV had the right sign in 96% of pairs. Ten phonon energies were 37% too low, largely as they leave out the ions beyond the cell.", "light": "Missed. All 16 energies were too low, by 0.45 eV on average (17%; DD-r²SCAN's missed by 12% and HISS's by 11%) and by up to 1.3 in ZnO, though changes over 0.2 eV within a host all had the right sign. Ten widths in GaN were within 11% on average, but their order was unreliable.", "cross_sections": "Missed badly. 30 of 44 got a value. The 16 that release under three times their relaxation energy were off by a median factor of 10, and by up to 10⁵. The other 14 were off by a median factor of about 6,000, and by up to 10¹⁰ or more, nearly all too low, as were all 7 at attractive centres.", "barriers": "Missed. The cross-sections' own had a value for only 11, which missed by 0.02 eV on average, or as much as their size. Of the 16 classical barriers on the curves, 8 were under 0.1 eV, and the rest were 0.12 to 2.3 eV. So a high barrier or a small cross-section here doesn't show that the real capture is slow."}, "known_error": "A random sample, of 69 levels of 25 defects, was repeated in HSE06 in a cell about twice as large, at one k-point. In gaps over 2 eV the levels moved by 0.3% of the gap on average, the relaxation energies by 1.5% of their mean and the barriers by 5% of theirs. In narrower gaps those were 1.3%, 7% and 27%, the last mostly in a few cases. Cross-sections typically moved under twofold, but at worst by over 10⁵ (in Ge). By the later, fuller set of those repeats, about one in nine distances between the minima, and one in seven Huang–Rhys factors, moved by 10% or more. Searching 26 crossings in all coordinates changed their barriers by about 20% of their mean, and lowered 5 by over 0.1 eV. In a small cell, VASP's HSE06 repeated 172 sums of the two relaxation energies to 0.3% of their mean in the wider gaps, and to 0.5% in the narrower. In one more it ended in another electronic state, and was 55% higher. A barrier that rests on an extended curve is rough. Searching 61 defects again, with three times the random moves, found a lower state at 7 of their 183 stable charges (4%).", "definitions": "Q is the mass-weighted distance along the straight line from the higher charge's minimum (x = 0) to the lower's (x = 1). A charge's relaxation energy is its energy at the other's structure above its own minimum. Its phonon energy is from the cell's curvature along Q about that minimum, and its Huang–Rhys factor counts the phonons in its relaxation. A barrier on the curves is the least classical energy at which the two states meet, with the carrier at its band's edge. Tunnelling or a crossing off the line can make a real activation energy far lower, and a repulsive centre's field adds to it. Marcus's is (released − λ)²/4λ, for the mean relaxation energy λ, where the two are within twofold. A capture is inverted if it releases more than the final charge's relaxation energy. Light's energies are vertical ones, between the level and that band's edge. They're given where they lie in the gap and both charges keep the carrier on the defect, and don't show that it glows. A width is at half height, for a Gaussian. It takes one vibration along the line for all those in the cell, and so is narrower than they would give wherever soft and stiff ones both take part. A cross-section is for direct capture by many phonons alone, into one final structure, and is the coefficient over √(3kT/m), with the density-of-states mass. It leaves out capture through excited or hydrogen-like states, other vibrations, Auger capture and light, so a real one can be far larger. The carrier is taken to be in its band, though many oxides trap holes by themselves. A host's atom between the sites, with an empty site beside it, has sometimes just swung aside by about 1 Å, with its bonds whole. A small v is a vacancy.", "notes_with_values_in_HSE06_unless_they_name_another_method": ["Some of these results are doubtful; see the notes after them."], "band_gap_eV": {"HSE06": 7.82, "DD-r²SCAN": 10.58, "HISS": 8.97, "r²SCAN": 6.61}, "level_above_valence_band_eV": {"HSE06": 6.79, "DD-r²SCAN": 8.69, "HISS": 7.63, "r²SCAN": 5.84}, "distance_between_the_minima_u½Å": {"HSE06": 4.48, "DD-r²SCAN": 4.14, "HISS": 4.43, "r²SCAN": 4.52}, "longest_move_of_an_atom_Å": {"HSE06": 0.43, "DD-r²SCAN": 0.4, "HISS": 0.42, "r²SCAN": 0.44}, "part_of_each_relaxation_energy_from_ions_beyond_the_cell_eV": 0.33, "states": [{"charge": 0, "net_spin_μB": 1, "structure_in_HSE06": "One C lies 0.90 Å from a 4-fold site of Si, with 3 O at 1.35 to 1.37 Å. One P lies on a 4-fold site of Si, with 4 O at 1.45 to 1.58 Å. Those two atoms are 4.01 Å apart.", "relaxation_energy_eV": {"HSE06": 2.16, "DD-r²SCAN": 2.21, "HISS": 2.22, "r²SCAN": 2.14}, "phonon_energy_meV": {"HSE06": 27, "DD-r²SCAN": 29, "HISS": 28, "r²SCAN": 27}, "Huang_Rhys_factor": {"HSE06": 70.0, "DD-r²SCAN": 67.0, "HISS": 71.0, "r²SCAN": 70.0}}, {"charge": -1, "net_spin_μB": 0, "structure_in_HSE06": "One C lies between the sites, with 3 O at 1.43 to 1.49 Å. One P lies on a 4-fold site of Si, with 4 O at 1.44 to 1.58 Å. A 4-fold site of Si is empty, 1.21 Å from the C and 3.18 Å from the P. Those two atoms are 4.36 Å apart.", "relaxation_energy_eV": {"HSE06": 1.9, "DD-r²SCAN": 2.15, "HISS": 2.11, "r²SCAN": 1.7}, "phonon_energy_meV": {"HSE06": 30, "DD-r²SCAN": 32, "HISS": 31, "r²SCAN": 30}, "Huang_Rhys_factor": {"HSE06": 55.0, "DD-r²SCAN": 59.0, "HISS": 60.0, "r²SCAN": 49.0}}], "electron_capture": {"reaction": "C_Si–P_Si(0) + e⁻ → C_Si–P_Si(-1)", "centre": "neutral", "energy_released_eV": {"HSE06": 1.03, "DD-r²SCAN": 1.89, "HISS": 1.35, "r²SCAN": 0.77}, "barrier_on_the_curves_eV": {"DD-r²SCAN": 0.01, "HISS": 0.08}, "Marcus's_barrier_eV": {"HSE06": 0.12, "DD-r²SCAN": 0.01, "HISS": 0.08, "r²SCAN": 0.17}, "absorbed_light_that_frees_the_carrier_eV": {"HSE06": 3.19, "DD-r²SCAN": 4.11, "HISS": 3.56, "r²SCAN": 2.91}, "direct_multiphonon_cross_section_at_300_K_cm²": {"HSE06": 7e-16, "DD-r²SCAN": 5e-14, "HISS": 4.1e-15, "r²SCAN": 8.8e-17}, "its_range_among_the_hybrids_in_decades": 1.9, "in_HSE06": {"coupling_eV_per_u½Å": 0.059, "coupling_taken_at": "C_Si–P_Si(-1)", "Sommerfeld_factor_at_300_K": 1.0, "coefficient_at_300_K_cm³_per_s": 1.2e-08, "cross_section_cm²": {"150 K": 1.3e-16, "450 K": 1.6e-15}, "its_activation_energy_near_300_K_eV": 0.06}}, "hole_capture": {"reaction": "C_Si–P_Si(-1) + h⁺ → C_Si–P_Si(0)", "centre": "attractive", "energy_released_eV": {"HSE06": 6.79, "DD-r²SCAN": 8.69, "HISS": 7.63, "r²SCAN": 5.84}, "barrier_rests_on_an_extended_curve_in": "r²SCAN", "barrier_on_the_curves_eV": {"HSE06": "over 2.5", "DD-r²SCAN": "over 2.5", "HISS": "over 2.5", "r²SCAN": "over 2.5"}, "Marcus's_barrier_eV": {"HSE06": "over 2.5", "DD-r²SCAN": "over 2.5", "HISS": "over 2.5", "r²SCAN": 1.99}, "emitted_light_eV": {"HSE06": 4.63, "DD-r²SCAN": 6.47, "HISS": 5.41, "r²SCAN": 3.69}, "its_width_at_0_K_eV": {"HSE06": 0.71, "DD-r²SCAN": 0.73, "HISS": 0.72, "r²SCAN": 0.7}, "doubts_on_the_cross_section": "In HSE06 the capture releases over three times its relaxation energy, where one vibration gives far too little, and other routes usually take over. An attractive centre often captures much faster through its hydrogen-like states.", "direct_multiphonon_cross_section_at_300_K_cm²": {"HSE06": "under 1e-24", "DD-r²SCAN": "under 1e-24", "HISS": "under 1e-24", "r²SCAN": "under 1e-24"}, "in_HSE06": {"coupling_eV_per_u½Å": 0.0086, "coupling_taken_at": "C_Si–P_Si(0)", "Sommerfeld_factor_at_300_K": 63.0}}, "agreement_between_methods": {"the_level_lies": {"in the gap's upper half": "HSE06, DD-r²SCAN, HISS and r²SCAN"}, "the_lower_barrier_on_the_curves_is": {"the electron's": "HSE06, DD-r²SCAN, HISS and r²SCAN"}, "the_electron's_capture_is": {"not inverted": "HSE06, DD-r²SCAN, HISS and r²SCAN"}, "the_hole's_capture_is": {"inverted": "HSE06, DD-r²SCAN, HISS and r²SCAN"}, "range_of_λ_among_the_hybrids_as_percent_of_its_mean": 7}, "atoms_in_HSE06": {"orbital_that_takes_the_carrier": "By Löwdin's projections at x = 0.5 and one k-point, which can make like atoms differ, it has 63% on C1 (mostly p), 8% on O3 (mostly p), 8% on O1 (mostly p) and 7% on O2 (mostly p), and 1% on the half of the atoms that is furthest from the defect.", "bonds_and_near_distances_that_change_most_Å_from_0_to_-1": ["O3–C1 1.366 → 1.493", "O2–C1 1.354 → 1.453", "O1–C1 1.346 → 1.429", "Si2–O2 1.624 → 1.586", "Si1–O3 1.632 → 1.594", "Si3–O1 1.610 → 1.572"], "columns": "atom | place at x = 0, in Å from the defect's middle | move to x = 1, in Å | moments at x = 0 and 1, in μB | Bader charges likewise", "nearest_atoms": ["C1 | -0.99 -1.20 1.26 | -0.29 -0.19 0.06 | 0.55 0.00 | 1.81 1.09", "P1 | 0.99 1.20 -1.26 | 0.06 0.02 -0.02 | 0.00 0.00 | 3.90 3.89", "O1 | -1.40 -1.79 0.12 | 0.06 0.09 -0.19 | 0.11 0.00 | -1.46 -1.47", "O2 | -1.32 0.11 1.28 | -0.17 -0.06 -0.01 | 0.11 0.00 | -1.44 -1.45", "O3 | 0.28 -1.45 1.69 | -0.12 0.01 0.00 | 0.12 0.00 | -1.42 -1.42", "O4 | 0.60 -0.13 -0.86 | 0.17 -0.01 -0.05 | 0.00 0.00 | -1.52 -1.51", "O5 | 2.43 1.26 -1.85 | 0.05 0.15 -0.03 | 0.00 0.00 | -1.65 -1.66", "O6 | 1.01 2.27 -0.12 | 0.01 0.01 0.00 | 0.00 0.00 | -1.64 -1.64", "O7 | 0.06 1.84 -2.35 | 0.01 -0.01 0.00 | 0.00 0.00 | -1.64 -1.64", "Si1 | 0.88 -2.79 2.39 | -0.12 0.04 -0.03 | 0.02 0.00 | 3.34 3.33", "Si2 | -1.45 1.28 2.40 | -0.06 -0.09 -0.03 | 0.02 0.00 | 3.35 3.34", "O8 | -2.59 -2.60 3.22 | -0.20 0.00 0.39 | 0.02 0.00 | -1.68 -1.70", "Si3 | -1.42 -2.92 -1.03 | 0.01 0.02 -0.07 | 0.02 0.00 | 3.35 3.34", "O9 | -5.03 -3.35 3.57 | -0.11 -0.03 -0.19 | 0.00 0.00 | -1.68 -1.68"]}, "curves_in_HSE06": {"columns": "x | Q in u½Å | the cell's energy in eV above its own minimum, of C_Si–P_Si(0) | of C_Si–P_Si(-1). Brackets mark a point that the curve leaves out, as one charge's electrons are changing their state there or before it, and a dash one that wasn't obtained.", "points": ["-1.21 | -5.40 | 2.603 | (4.910)", "-0.89 | -3.99 | 1.406 | (3.745)", "-0.59 | -2.63 | 0.603 | (2.891)", "-0.28 | -1.26 | 0.138 | (2.186)", "0.00 | 0.00 | 0.000 | 1.565", "0.25 | 1.12 | 0.110 | 1.002", "0.50 | 2.24 | 0.444 | 0.489", "0.75 | 3.36 | 1.013 | 0.131", "1.00 | 4.48 | 1.828 | 0.000", "1.26 | 5.65 | 2.947 | 0.157", "1.51 | 6.76 | 4.243 | 0.607", "1.77 | 7.92 | 5.818 | 1.401", "2.04 | 9.15 | 7.670 | 2.595"]}, "host_crystal": {"primitive_cell_Å": ["4.9192 0.0000 0.0000", "-2.4596 4.2602 0.0000", "0.0000 0.0000 5.4160"], "supercell_matrix": [[-2, 1, 0], [-2, -3, 0], [2, 1, 2]], "nearest_image_Å": 13, "means_over_directions_in_r²SCAN": {"optical_permittivity": 2.4, "static_permittivity": 4.5, "mean_longitudinal_optical_phonon_meV": 124}, "masses_of_one_band_and_valley_in_HSE06": {"electron": {"density_of_states": 0.49, "harmonic_mean": 0.49}, "hole": {"density_of_states": 4.2, "harmonic_mean": 3.0}}}, "notes_on_the_results": {"notes_with_values_in_HSE06_unless_they_name_another_method": ["C_Si–P_Si(0) is never the lowest charge (a negative U), by at least 0.01 eV: +1 and -1 are equal at 5.50 eV from the valence band's edge.", "This C_Si–P_Si(-1) lies 1.30 eV above the lowest that was found at that charge, and so is metastable. The level between the two charges' lowest states is at 5.49 eV from the valence band's edge.", "In C_Si–P_Si(-1), C has left its site.", "At the other charge's structure C_Si–P_Si(-1) has a lower electronic state than the one whose values are given: by 0.08 eV in HSE06 (net spin 0 μB) and 0.10 eV in r²SCAN (net spin 0 μB).", "A level that involves a strongly relaxed state can depend on the cell. "]}, "run_times": ["HSE06 relaxation and search for lower electronic states in our DFT code, 4 runs (144 atoms): 17 to 25 s each on one H100.", "HSE06 in our DFT code: both charges' relaxations, the points of both curves, and the searches for lower electronic states (144 atoms): 134 s on one H100.", "HSE06 relaxation of the perfect supercell, and band edges in the primitive cell, in our DFT code (144 atoms): 15 s on one H200.", "HSE06 electron–phonon couplings with the band edges in our DFT code (144 atoms): 109 s on one H100.", "DD-r²SCAN in our DFT code: both charges' relaxations, the points of both curves, and the searches for lower electronic states (144 atoms): 199 s on one H100.", "DD-r²SCAN relaxation of the perfect supercell, and band edges in the primitive cell, in our DFT code (144 atoms): 14 s on one H200.", "HISS in our DFT code: both charges' relaxations, the points of both curves, and the searches for lower electronic states (144 atoms): 292 s on one H100.", "HISS relaxation of the perfect supercell, and band edges in the primitive cell, in our DFT code (144 atoms): 24 s on one H200.", "r²SCAN in our DFT code: both charges' relaxations, the points of both curves, and the searches for lower electronic states (144 atoms): 517 s on 32 vCPUs (AMD EPYC 9755).", "r²SCAN relaxation of the perfect supercell, and band edges in the primitive cell, in our DFT code (144 atoms): 10 s on 32 vCPUs (AMD EPYC)."]}